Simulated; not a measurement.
{"formula": "Au2InAlSe4", "space_group": "I-4", "property": "plasma frequency and Fermi velocity", "method": {"name": "r²SCAN+rVV10", "program": "The DFT code and BoltzTraP2 26.3.1", "known_error": "In our tests on 28 metals, its plasma frequencies missed the measured ones by 13% in the median and were mostly too high, most of all in the magnets Fe and FeSn, at 1.7 and 2.6 times the measured."}, "caution": "Some of these results are doubtful; see the notes after them.", "structure": {"cell": {"a": 5.951, "c": 11.527}, "sites": [["Au", "2a", 0, 0, 0], ["Au", "2c", 0, 0.5, 0.25], ["In", "2b", 0, 0, 0.5], ["Al", "2d", 0, 0.5, 0.75], ["Se", "8g", 0.2346, 0.2637, 0.868]], "relaxed_in": "r²SCAN+rVV10", "starting_structure": "a calculated one from the Alexandria database"}, "values": {"plasma_frequency_eV": null, "rms_fermi_velocity_1e5_m_per_s": null, "resistivity_times_mean_free_path_1e-16_ohm_m2": null}, "ground_state": {"method": "r²SCAN+rVV10", "program": "dft", "energy_above_hull_meV_per_atom": 121, "magnetic_order": "none"}, "notes_on_the_results": {"notes": ["The sums over the Fermi surface are at 300 K, without spin–orbit coupling. The plasma frequency is Drude's, unscreened. All electrons are taken to have one mean free path λ, which isn't calculated. Correlations that make electrons heavier are left out. The figures below failed a check, so they are only a guide, and aren't given as values.", "The plasma frequency is 0.15 eV in the ab plane and 0.21 along c, with a root mean square of 0.18. The root-mean-square velocity is 4.28 × 10⁵ m/s. On their own k-mesh, these sums have 0.002 states per eV and atom at the Fermi level.", "The resistivity times λ is 11000 × 10⁻¹⁶ Ω m² in the ab plane and 6400 along c, with a harmonic mean of 8900. A product of over 999 isn't given as a value, since it is only rough, and the k-mesh's noise can make it far too low.", "With under 0.02 states per eV and atom at the Fermi level the sums are unsure, since the k-meshes may miss or misjudge such small pockets of carriers. The valence and conduction bands overlap by next to nothing, if at all, so the number of carriers depends strongly on the temperature.", "These figures aren't quite converged: between the two densest k-meshes that were used, the lowest, the middle and the highest plasma frequency differ by 0.00, 0.00 and 0.02 eV, and their root mean square by 3%.", "A plasma frequency under 0.2 eV may be mostly the k-mesh's noise.", "A check of the slopes at some points suggests that the interpolation makes the plasma frequency about 4% too low.", "The remaining notes are on the crystal's structure and ground state.", "The ground state's bands, in r²SCAN+rVV10, touch or overlap only slightly, and that functional can close a real gap."]}, "run_times": {"this_property": ["r²SCAN+rVV10 single point with band energies, 16 runs (8 atoms, 245 k-points): from 11 s (bands at 67 k-points) to 68 s (bands at 1,693 k-points) on 16 vCPUs (AMD EPYC), summing to 11 min.", "BoltzTraP2, band interpolation and Boltzmann transport, 5 runs (8 atoms, 4 bands): from 2 s (67 irreducible k-points) to 53 s (2,795 irreducible k-points) on 4 vCPUs (AMD EPYC), summing to 69 s.", "BoltzTraP2, band interpolation and Boltzmann transport (8 atoms, 4 bands, 8,466 irreducible k-points): 3.8 min on 32 vCPUs (AMD EPYC).", "Together these used 5.1 vCPU-hours."]}}